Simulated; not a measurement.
{"step": "RhCl(CO)2* → Rh(CO)2* + Cl*", "covered_by": "Rh*, 32 in the cell, or 20.2 a nm²", "face": "MnP-type RhSi(011)", "about": "Part of a network of reactions for the thermal atomic layer deposition of RhSi on itself. The slab was cut from the crystal at rev-vdW-DF2's lattice (a = 5.570, b = 3.107, c = 6.393 Å), and is 7.0 Å thick, with its lowest 50% of atoms held and Si outermost. In rev-vdW-DF2 it had the lowest surface energy of 38 endings of 9 low-index faces that aren't polar, each in its smallest cell, at chemical potentials midway between those of the film's equilibria with its two neighbouring solids. In rev-vdW-DF2's tests of this slab with Cl, CO and an adatom, a finer k-mesh than the energies' moved an energy of adsorption by up to 0.02 eV (1.2%), and more held layers by 0.05 eV (3.8%), where the percentages are of those energies' mean size. The film is taken to be this form of the crystal, though it may grow in another, or be amorphous.", "method": "Plane-wave PAW DFT in our DFT code. rev-vdW-DF2 made the structures and vibrations, from starts that learned potentials proposed, and r²SCAN+rVV10, optB88-vdW and RPBE are single points on those structures. optB88-vdW is close kin to rev-vdW-DF2, so their agreement shows little. RPBE has no dispersion, so it binds large fragments too weakly, to the slab and to each other. A star marks what is adsorbed. Energies are electronic, with no zero-point energy unless they say so. PET-MAD ran with D3 dispersion. The slab is Rh48Si48, with its lowest 48 atoms held, in a cell of 1.58 nm² by 25 Å, with a dipole correction. Its k-mesh is 2×2 shifted for structures and 2×2 shifted for energies, which are extrapolated from a Gaussian smearing of 0.2 eV. Each energy had a search for lower electronic states. rev-vdW-DF2's also tested for a magnet, and the other methods have spin only where it found one. In a bond or a structure the slab's atoms are marked (s) and the layer's (l), and z is from the slab's highest atom under the layer alone. Atoms count as bonded within 1.22 times the sum of their covalent radii plus 0.1 Å, and hollows of different stacking aren't told apart. Wavenumbers are with the slab held still, so by the reduced mass the stretch of a bond to one of its atoms is too low, by up to about half where that atom is much the lighter. The layer is held still too, so the stretch of a heavy atom's bond to one of its light atoms can be several times too low. The layer serves as the surface. Its atoms stay near their places in the lowest arrangement found in which all touch the slab, and none of the slab's moves by over about 1.8 Å. Each energy is taken against that layer alone. Whatever the equation names is added to the whole layer. Whether such a layer would form, or last at a process's temperature, isn't tested here. Each reactant and product is at its lowest found, in a cell of its own with the whole layer.", "the_layer_alone_in_rev-vdW-DF2": {"copies_by_their_bonds": {"Rh to 4 Rh and 2 Si": 8, "Rh to 1 Rh and 2 Si": 8, "Rh to 1 Si": 8, "Rh to 1 Rh and 1 Si": 8}, "contacts_of_bonding_length_between_copies": {"Rh–Rh": 96}, "it_rebuilds_the_face": "It moves atoms of the slab by up to about 0.8 Å."}, "search": "The learned potential PET-MAD began 18 scans and 40 guesses with the bonds half made, and refined the lowest. DFT tried 3 of its lowest paths, and a lower one may exist. Moves between sites are taken to be faster than the step.", "known_errors": ["Against 15 barriers of small molecules on Ru, Rh, Ir and NiAl, derived from measurements (three are those of functionals that match molecular beams, one of them RPBE), the mean absolute error was 0.41 eV (46% of the mean size) in rev-vdW-DF2, 0.50 (55%) in r²SCAN+rVV10, 0.35 (39%) in optB88-vdW and 0.16 (18%) in RPBE. On average rev-vdW-DF2 put the 7 from the gas 0.56 eV (77%) too low, the 5 splittings on the surface 0.29 eV (31%) too low and the 3 recombinations 0.28 eV (22%) too high. In rev-vdW-DF2, 29 differences between them of over 0.2 eV (0.87 on average) were 58% off, and 86% had the right sign. So rev-vdW-DF2 missed our pass mark (0.2 eV and 25%, with differences under 50% off and 85% right in sign). RPBE met it. Trends between faces are barely tested. No measured case had a halogen, a precursor or a large ligand, or was on Mo or a silicide.", "In all 26 whole reactions that were checked against tabulated enthalpies (of metal halides, carbonyls and RuO₄), all four methods put the way from the gaseous precursor to the film too far uphill, by a mean 1.6 to 1.9 eV a molecule (47% to 57% of the mean size). Their spread doesn't show this error, and how it's shared among the steps is unknown.", "That check is of clean faces. Among spectators only two values were checked, water's binding among O on Ru and CO's barrier to burning among O on Rh (with 0.44 of a layer, against the measured 0.5), and the mean absolute error was 0.18 eV (20% of the mean size) in rev-vdW-DF2, 0.33 (37%) in r²SCAN+rVV10, 0.18 (21%) in optB88-vdW and 0.27 (30%) in RPBE. These are too few for a pass.", "A lower arrangement may exist. A fragment that is no step's reactant has seldom had such a start.", "Of 161 random states and tops on covered faces, a search twice as long from another seed found one lower by over 0.1 eV for 29 (18%), by 1.12 eV at most, and only a higher one for 25. It found one for 1 of the 2 that had none.", "In 14 random cases with no spin in the narrower cells, VASP's r²SCAN+rVV10 gave the saddles' heights over their two ends within 0.008 eV of this program's on average (1.0% of their mean size), and 0.04 eV at worst."], "outcome": "The top is a saddle that was converged on DFT's forces, with a negative curvature along its mode. DFT relaxations from its two sides gave the structures before and after it. Those could stop at 0.05 eV/Å, so either may be a shelf and no true minimum.", "top_above_the_reactants_eV": {"covered": {"rev-vdW-DF2": 0.06, "r²SCAN+rVV10": 0.01, "optB88-vdW": 0.11, "RPBE": 0.21, "range": "0.20 eV, of values near zero (0.10 eV without RPBE)"}}, "top_above_the_free_molecule_eV": {"covered": {"rev-vdW-DF2": -4.78, "r²SCAN+rVV10": -5.36, "optB88-vdW": -4.75, "RPBE": -2.96, "range": "2.40 eV, 54% of their mean size (0.61 eV without RPBE)", "signs": "agree"}, "clean": {"rev-vdW-DF2": -3.36, "r²SCAN+rVV10": -3.62, "optB88-vdW": -3.36, "RPBE": -1.94}}, "rise_of_the_top_from_the_clean_face_eV": {"rev-vdW-DF2": -1.42, "r²SCAN+rVV10": -1.75, "optB88-vdW": -1.39, "RPBE": -1.02, "range": "0.73 eV, 52% of their mean size (0.36 eV without RPBE)", "signs": "agree"}, "rates": {"about": "By transition-state theory, at kT/h over the highest in free energy of the top and the two sides, with no tunnelling, diffusion or count of equivalent paths. Where two fragments meet, a constant is per site, and is to be multiplied by both coverages. The adsorbate's atoms vibrate harmonically on a rigid slab, with imaginary modes and those under 50 cm⁻¹ raised to that, which understates the entropy of what is loosely bound. They leave out the layer's own vibrations and the entropy of its arrangements. The products apart have no energy here, so no rise to them is counted.", "°C": [200, 300, 400], "forward": {"rev-vdW-DF2_zero_point_change_to_the_top_eV": -0.01, "rev-vdW-DF2_prefactor_over_the_top_at_300_°C_per_s": "5.5e+11", "log10_rate_constant_per_s": {"rev-vdW-DF2": [11.2, 11.3, 11.4], "r²SCAN+rVV10": [11.8, 11.8, 11.8], "optB88-vdW": [10.7, 10.8, 11.0], "RPBE": [9.6, 10.0, 10.3], "range": [2.2, 1.8, 1.5], "range_without_RPBE": [1.1, 1.0, 0.8]}}, "from_the_gas": {"about": "Of an ideal gas that is trapped at every collision, and then either leaves or takes this step, on 15 sites a nm².", "collisions_per_site_and_s_at_10_Pa": [5800.0, 5300.0, 4900.0], "log10_chance_per_collision": {"rev-vdW-DF2": [0.0, 0.0, 0.0], "r²SCAN+rVV10": [0.0, 0.0, 0.0], "optB88-vdW": [0.0, 0.0, 0.0], "RPBE": [0.0, 0.0, 0.0], "range": [0.0, 0.0, 0.0], "range_without_RPBE": [0.0, 0.0, 0.0]}}}, "in_rev-vdW-DF2": {"apart": {"RhCl(CO)2*": "Rh to 6 Rh; C to 2 Rh; C to 1 Rh; Cl to 2 Rh", "Cl*": "Cl to 3 Rh"}, "along_the_path": {"before": {"eV_against_the_top_on_the_structures_mesh": -0.02, "parting_Rh1–Cl6_Å": 2.69, "bonded": "Rh to 6 Rh; C to 2 Rh; C to 3 Rh; O to 1 Rh; Cl to 2 Rh"}, "top": {"eV_against_the_top_on_the_structures_mesh": 0.0, "parting_Rh1–Cl6_Å": 3.19, "bonded": "Rh to 6 Rh; C to 2 Rh; C to 3 Rh; O to 1 Rh; Cl to 2 Rh"}, "after": {"eV_against_the_top_on_the_structures_mesh": 0.0, "parting_Rh1–Cl6_Å": 3.71, "bonded": "Rh to 6 Rh; C to 2 Rh (×2); O to 1 Rh; Cl to 2 Rh"}}, "at_the_top": {"bonds_to_the_slab_Å": {"Rh1–Rh(l)": [2.62, 2.69, 2.73, 2.74, 2.76, 2.86], "C2–Rh(l)": [2.05, 2.18], "C4–Rh(l)": [1.98, 2.22, 2.54], "O5–Rh(l)": [2.26], "Cl6–Rh(l)": [2.41, 2.43]}, "own_bonds_Å": {"Rh1–C2": 2.08, "C2–O3": 1.19, "Rh1–C4": 2.02, "C4–O5": 1.23}, "bader_charge_e": -1.0, "bader_charges_e": {"Rh1": 0.24, "C2": 0.69, "O3": -1.06, "C4": 0.59, "O5": -1.06, "Cl6": -0.42}, "work_function_eV": {"the_layer_alone": 5.11, "with_it": 5.52}, "wavenumbers_cm-1": "9i 101 118 125 138 146 165 180 201 214 289 294 342 362 381 463 1494 1707", "structure_Å": "Rh1 0.00 0.00 2.94; C2 -2.02 0.01 3.44; O3 -2.52 -0.09 4.52; C4 1.55 1.24 3.31; O5 2.38 1.46 4.19; Cl6 1.25 -2.71 4.07; Rh(l) -2.40 -0.78 1.59; Rh(l) 2.26 0.36 1.40; Rh(l) -1.84 1.82 2.25; Rh(l) 0.65 -1.83 1.19; Rh(l) -0.33 0.50 0.27; Rh(l) 0.71 2.47 2.00; Rh(l) 3.83 2.08 2.57; Rh(l) 2.98 -1.95 2.54; Rh(l) -0.19 -3.87 2.53"}}, "doubts": ["Some of these results are doubtful; see the notes after them."], "notes_on_the_results": {"doubts": ["RhCl(CO)2* moves distant atoms of the slab or the layer by up to 0.52 Å, so its energy may include a change of the face itself.", "In rev-vdW-DF2 1 of 5 starts of RhCl(CO)2* didn't stay as they were. The lowest of those became Rh(CO)2* + Cl*, 0.03 eV below the given state, which may be short-lived.", "On PET-MAD 19 of 112 starts of RhCl(CO)2* broke up, so it may split as it lands. Its state is only the lowest that stayed whole.", "The top moves distant atoms of the slab or the layer by up to 0.57 Å, so its energy may include a change of the face itself."]}, "run_times": ["a search for a fragment's layers with the learned potential PET-MAD (132 atoms): 3,037 s on 16 vCPUs (AMD EPYC).", "anneals by molecular dynamics, and relaxations with a learned potential, and not DFT (128 atoms): 124 s on one shared H100.", "relaxations with a learned potential, and not DFT (128 atoms): 2 s on one shared H100.", "rev-vdW-DF2 relaxation of a slab in our DFT code, 5 runs (128 atoms): 249 to 654 s each on 16 vCPUs (AMD EPYC, Intel Xeon).", "rev-vdW-DF2 single point on a slab in our DFT code, with a search for lower electronic states, 4 runs (128 to 134 atoms): 186 to 1,317 s each on 16 vCPUs (AMD EPYC, Intel Xeon).", "a search for a fragment's poses with the learned potential PET-MAD (134 atoms): 1,797 s on 16 vCPUs (AMD EPYC).", "a search for a step's saddles with the learned potential PET-MAD (134 atoms): 1,037 s on 16 vCPUs (Intel Xeon).", "rev-vdW-DF2 search for a saddle and its ends in our DFT code, with the learned potential PET-MAD choosing the steps (134 atoms): 3,584 s on 16 vCPUs (Intel Xeon).", "r²SCAN+rVV10 single point on a slab in our DFT code, with a search for lower electronic states, 2 runs (128 to 134 atoms): 221 to 717 s each on 16 vCPUs (AMD EPYC, Intel Xeon).", "optB88-vdW single point on a slab in our DFT code, with a search for lower electronic states, 2 runs (128 to 134 atoms): 86 to 221 s each on 16 vCPUs (Intel Xeon).", "RPBE single point on a slab in our DFT code, with a search for lower electronic states, 2 runs (128 to 134 atoms): 82 to 208 s each on 16 vCPUs (Intel Xeon).", "rev-vdW-DF2 force constants of an adsorbate by finite differences in our DFT code (134 atoms): 1,738 s on 16 vCPUs (Intel Xeon)."]}